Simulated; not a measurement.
{"material": "amorphous SiO₂/largely crystalline HfO₂ with an oxide layer of 50% Be and 50% V, at 10.9×10¹⁴ cations/cm²", "family": "thinner and thicker dipole layers between amorphous silica and largely crystalline hafnia", "design": {"dopant": "V", "codopant": "Be", "share": 50, "cations": 12}, "added_cations_1e14_per_cm2": {"Be": 5.44, "V": 5.44}, "method": "Learned potentials made this structure. NEP89 quenched the two films, and PET-MAD relaxed them, and then, with every mass set to 25 u, melted the middle of the stack at 5000 K, held it at 3200 K for 4.5 ps, cooled it to 1400 K in 9 ps and then to 100 K, and relaxed it. r²SCAN at 500 eV (PAW, Γ point, dipole correction) then relaxed it for up to 12 steps, towards 0.12 eV/Å. Atoms tagged 0 stayed where the potentials put them, and those tagged 2 moved as one body. The undoped stacks' and crystalline oxides' values were calculated beforehand in the DFT code, with the same PAW files. A threshold shift is the vacuum step of a blank, which is the same stack with a layer of HfO₂, less this stack's. The blank's layer has as many cations as this one. What HSE06 adds to the blank is taken from a blank with eight. No cell was tested for whether bonds still join the silica to the hafnia.", "check_against_measurements": "At this dose the method failed its check. With La, Al and Y, mean shifts from the blank were 0.37 V off, where predicting no shift gives 0.29, though the three came out in the measured order. From the stack with no layer, which wasn't the check's zero, they were 0.20 V off. The measured values were interpolated or scaled from other doses, and the other elements and quantities are unchecked at this one. No measured shift was compared for Be. No measured shift was compared for V.", "limits": "There is no silicon channel, gate metal or fixed charge, and the layer was put at the interface by hand. The potentials have no explicit long-range electrostatics. PET-MAD's energies favour large dipoles more than r²SCAN's do, so it probably exaggerates differences between layers. The slab's free faces can set its gap. The melt's height is fixed by an assumed volume for each oxide, which the added thickness mostly repeats.", "note": "This is one small glass. Its step scatters from glass to glass by 0.6 to 1.2 V, depending on the layer, so only the mean of many is a prediction. A state's shares are as the DFT code divides it among the atoms, and another division would give other shares.", "zero_of_the_shifts": "The blank only adds HfO₂ to HfO₂, which should shift nothing, yet its vacuum step lies 0.41 ± 0.05 V from that of the stack with no layer, for an unknown cause. So the zero of these shifts is unsure by about that much, and those from the blank were mostly more negative than the measured ones. This layer's mean shift is negative from the blank and positive from the stack with no layer, so the calculation doesn't show which way it moves a threshold.", "threshold_shift_of_all_cells_V": {"mean": -0.042, "standard_error": 0.078, "cells": 124, "mean_from_the_stack_with_no_layer": 0.357}, "r2SCAN": {"vacuum_step_hafnia_less_silica_eV": -2.555, "slab_gap_eV": 1.642, "highest_filled_state_shares": {"O": 0.95, "Si": 0.02, "Hf": 0.0, "Be": 0.02, "V": 0.0}, "lowest_empty_state_shares": {"O": 0.27, "Si": 0.0, "Hf": 0.03, "Be": 0.0, "V": 0.7}, "threshold_shift_V": 1.004, "largest_force_left_eV_per_angstrom": 0.118, "dopants": {"Be": {"effective_coordination_number": 2.82, "oxygen_bond_angstrom": 1.544, "share_of_its_oxygens_on_Si": 0.59, "share_of_its_oxygens_on_Hf": 0.12}, "V": {"effective_coordination_number": 3.88, "oxygen_bond_angstrom": 1.731, "share_of_its_oxygens_on_Si": 0.22, "share_of_its_oxygens_on_Hf": 0.52}}, "Si_O_Si_bridges": 40, "oxygens_on_one_Si": 16, "O_O_bonds": 0}, "structure_from_the_learned_potentials": {"cell_angstrom": [10.5, 10.5, 30.0], "elements": "O Si Si O O O Si O O O O Si O Si Si O Si Si O O O Si Si O O O O O O O O O Si O O O Si Si O O O Si O O O O Si O Si O Si O O O O Si O O Si Si O O Si Si O O Si O Si O O O Hf O O Hf O O Hf O O O Hf Hf Hf O O Hf O O Hf O O Hf O O O Hf O O O O O O Hf Hf O O O O O O O O O O O Hf Hf O O O O O O Hf Hf O O Hf O O Hf Hf Hf O O O O Hf O Hf Hf Hf Be Be O V O O O V Be O O O O O Be O V Be O O V O O O O V O O V O O O Be", "tags": "110111100111101011111011101101111001010000000011000001100111110010010000122122112221122122111222111111122111211212221221112122122211222221111221111111111111111111111111111111111", "positions_angstrom": [[1.471, 2.54, 9.702], [1.945, 8.214, 9.447], [0.545, 3.571, 8.907], [9.568, 1.857, 16.326], [10.103, 4.254, 10.109], [6.446, 8.111, 15.057], [1.587, 2.232, 13.761], [4.433, 6.752, 5.32], [5.133, 9.379, 5.816], [4.422, 0.756, 16.489], [4.848, 5.455, 9.548], [8.659, 4.927, 10.533], [6.454, 0.32, 14.862], [8.955, 9.348, 6.957], [5.444, 8.725, 11.9], [5.259, 4.156, 5.376], [9.98, 8.407, 11.429], [7.014, 9.42, 14.325], [4.135, 9.693, 12.223], [2.085, 0.624, 11.3], [5.208, 2.852, 15.088], [8.358, 6.497, 8.21], [3.47, 10.411, 10.936], [1.034, 3.144, 14.93], [0.756, 2.469, 12.36], [4.256, 7.725, 7.758], [8.773, 6.395, 9.777], [8.328, 4.898, 12.169], [6.817, 6.023, 8.134], [5.823, 9.08, 10.305], [9.546, 7.155, 12.247], [6.728, 9.276, 12.734], [5.856, 0.057, 9.558], [9.848, 2.943, 7.933], [9.446, 10.3, 8.171], [5.04, 7.231, 12.288], [4.066, 5.213, 5.754], [0.902, 1.662, 10.964], [5.896, 3.523, 7.786], [5.955, 1.586, 5.861], [10.474, 4.151, 5.644], [6.244, 3.152, 6.241], [1.408, 8.662, 7.994], [2.59, 8.597, 5.753], [10.284, 9.016, 6.031], [8.441, 7.936, 7.531], [9.617, 0.67, 17.372], [9.981, 1.056, 10.453], [6.064, 0.06, 6.475], [7.864, 3.404, 6.054], [1.165, 8.214, 6.461], [2.559, 4.74, 5.307], [1.379, 4.453, 7.81], [4.63, 0.868, 10.286], [7.388, 0.63, 9.683], [1.242, 4.994, 6.258], [0.971, 6.608, 6.29], [2.55, 6.701, 9.378], [4.526, 3.478, 13.6], [8.922, 0.073, 9.699], [8.896, 9.167, 10.502], [7.313, 4.218, 9.888], [9.262, 3.897, 6.718], [3.867, 6.323, 8.547], [3.067, 9.283, 9.844], [5.434, 0.229, 7.974], [4.122, 8.143, 6.159], [0.798, 8.153, 10.547], [6.134, 4.733, 8.848], [9.126, 5.378, 7.36], [7.634, 10.082, 6.318], [3.843, 5.244, 7.353], [3.92, 2.401, 19.216], [5.566, 7.687, 22.877], [5.564, 10.41, 22.683], [9.436, 7.782, 16.055], [9.065, 7.686, 22.875], [7.317, 5.2, 24.638], [0.307, 7.474, 19.28], [7.288, 3.723, 20.697], [9.068, 10.41, 22.684], [0.314, 2.759, 24.688], [9.065, 3.907, 24.265], [9.042, 4.776, 20.651], [7.208, 2.357, 19.118], [3.814, 5.201, 24.638], [9.063, 2.436, 22.875], [3.82, 7.374, 19.228], [3.814, 8.009, 24.69], [7.315, 2.759, 24.693], [8.93, 10.082, 20.457], [3.957, 8.926, 20.753], [8.976, 6.443, 14.71], [9.066, 9.156, 24.267], [0.316, 8.008, 24.69], [0.316, 10.451, 24.64], [2.877, 0.488, 18.728], [2.059, 4.736, 20.705], [2.118, 5.723, 18.886], [3.769, 1.038, 21.009], [7.374, 6.238, 21.03], [0.33, 9.188, 20.714], [7.099, 8.964, 20.395], [0.314, 5.201, 24.638], [2.066, 3.906, 24.265], [7.53, 7.301, 19.16], [5.648, 6.421, 19.128], [0.545, 3.865, 17.363], [7.315, 10.449, 24.64], [5.561, 1.101, 19.075], [9.121, 6.017, 19.112], [9.067, 5.16, 22.681], [3.742, 6.246, 20.969], [2.066, 10.409, 22.683], [5.566, 5.161, 22.682], [5.566, 2.436, 22.878], [7.356, 0.999, 20.971], [5.566, 3.907, 24.265], [7.315, 6.572, 23.164], [0.157, 1.155, 20.954], [0.37, 1.133, 18.416], [0.277, 3.774, 21.034], [2.066, 2.435, 22.875], [4.804, 9.074, 18.338], [3.815, 2.76, 24.691], [3.815, 1.32, 23.166], [5.594, 4.932, 20.558], [7.316, 8.008, 24.692], [2.064, 5.16, 22.682], [2.065, 9.156, 24.266], [8.452, 0.62, 18.593], [3.204, 2.475, 13.479], [0.314, 6.571, 23.164], [5.566, 9.157, 24.267], [0.314, 1.32, 23.165], [2.065, 7.687, 22.874], [3.815, 10.45, 24.641], [3.245, 3.587, 17.485], [3.868, 3.744, 20.784], [2.223, 9.988, 20.54], [0.447, 6.302, 20.992], [7.314, 1.321, 23.166], [3.815, 6.572, 23.164], [5.536, 10.247, 20.568], [6.751, 6.949, 15.962], [8.968, 6.159, 13.201], [10.434, 9.622, 12.506], [2.622, 7.338, 15.931], [1.154, 0.66, 14.246], [7.721, 7.374, 17.14], [5.804, 3.375, 12.618], [3.702, 10.092, 17.436], [7.187, 3.966, 12.903], [2.101, 8.436, 19.151], [3.709, 6.952, 17.15], [9.901, 9.775, 16.681], [0.414, 7.217, 17.259], [7.233, 2.968, 17.124], [5.415, 1.237, 15.372], [9.137, 8.578, 19.093], [6.643, 3.822, 15.764], [4.306, 6.462, 13.372], [0.696, 8.425, 14.751], [9.227, 3.081, 19.285], [0.002, 9.828, 14.192], [2.655, 9.179, 16.479], [6.273, 5.437, 16.046], [1.913, 2.924, 19.557], [8.712, 9.398, 14.513], [1.988, 4.699, 17.319], [3.454, 7.35, 14.532], [5.536, 3.609, 18.976], [0.276, 2.338, 19.67], [7.647, 3.771, 14.435], [1.964, 5.634, 15.866], [4.102, 5.002, 13.731], [0.101, 2.934, 16.086]]}, "structure_after_r2SCAN": {"cell_angstrom": [10.5, 10.5, 30.0], "elements": "O Si Si O O O Si O O O O Si O Si Si O Si Si O O O Si Si O O O O O O O O O Si O O O Si Si O O O Si O O O O Si O Si O Si O O O O Si O O Si Si O O Si Si O O Si O Si O O O Hf O O Hf O O Hf O O O Hf Hf Hf O O Hf O O Hf O O Hf O O O Hf O O O O O O Hf Hf O O O O O O O O O O O Hf Hf O O O O O O Hf Hf O O Hf O O Hf Hf Hf O O O O Hf O Hf Hf Hf Be Be O V O O O V Be O O O O O Be O V Be O O V O O O O V O O V O O O Be", "tags": "110111100111101011111011101101111001010000000011000001100111110010010000122122112221122122111222111111122111211212221221112122122211222221111221111111111111111111111111111111111", "positions_angstrom": [[1.526, 2.56, 9.666], [2.002, 8.27, 9.432], [0.545, 3.571, 8.907], [9.729, 2.181, 16.119], [10.131, 4.262, 10.105], [6.437, 8.311, 14.897], [1.758, 2.349, 13.641], [4.433, 6.752, 5.32], [5.133, 9.379, 5.816], [4.615, 1.007, 16.287], [4.845, 5.448, 9.549], [8.696, 4.958, 10.477], [6.68, 0.52, 14.703], [8.955, 9.348, 6.957], [5.607, 8.778, 11.788], [5.259, 4.156, 5.376], [10.073, 8.554, 11.458], [7.141, 9.572, 14.186], [4.229, 9.644, 12.138], [2.164, 0.627, 11.272], [5.33, 3.023, 14.91], [8.358, 6.497, 8.21], [3.551, 10.416, 10.886], [1.272, 3.316, 14.785], [0.848, 2.5, 12.296], [4.256, 7.725, 7.758], [8.808, 6.43, 9.764], [8.425, 4.999, 12.112], [6.817, 6.023, 8.134], [5.935, 9.126, 10.202], [9.671, 7.274, 12.244], [6.859, 9.436, 12.598], [5.922, 0.125, 9.526], [9.848, 2.943, 7.933], [9.446, 10.3, 8.171], [5.333, 7.248, 12.144], [4.066, 5.213, 5.754], [0.985, 1.663, 10.913], [5.896, 3.523, 7.786], [5.955, 1.586, 5.861], [10.474, 4.151, 5.644], [6.244, 3.152, 6.241], [1.408, 8.662, 7.994], [2.59, 8.597, 5.753], [10.284, 9.016, 6.031], [8.441, 7.936, 7.531], [9.758, 0.943, 17.1], [10.043, 1.099, 10.424], [6.064, 0.06, 6.475], [7.864, 3.404, 6.054], [1.165, 8.214, 6.461], [2.559, 4.74, 5.307], [1.379, 4.453, 7.81], [4.712, 0.91, 10.303], [7.441, 0.724, 9.664], [1.242, 4.994, 6.258], [0.971, 6.608, 6.29], [2.566, 6.736, 9.401], [4.643, 3.592, 13.407], [8.959, 0.128, 9.686], [8.952, 9.25, 10.535], [7.338, 4.242, 9.883], [9.262, 3.897, 6.718], [3.867, 6.323, 8.547], [3.157, 9.333, 9.755], [5.434, 0.229, 7.974], [4.122, 8.143, 6.159], [0.905, 8.336, 10.592], [6.134, 4.733, 8.848], [9.126, 5.378, 7.36], [7.634, 10.082, 6.318], [3.843, 5.244, 7.353], [3.965, 2.655, 18.931], [5.611, 7.907, 22.612], [5.61, 10.63, 22.419], [9.447, 7.845, 15.852], [9.111, 7.907, 22.611], [7.363, 5.421, 24.373], [0.369, 7.7, 19.045], [7.341, 3.959, 20.433], [9.113, 10.63, 22.419], [0.36, 2.98, 24.423], [9.111, 4.128, 24.0], [9.102, 5.002, 20.393], [7.268, 2.567, 18.884], [3.86, 5.421, 24.374], [9.109, 2.656, 22.611], [3.812, 7.604, 18.95], [3.86, 8.229, 24.426], [7.36, 2.979, 24.429], [8.984, 10.306, 20.163], [3.971, 9.173, 20.494], [9.11, 6.441, 14.621], [9.112, 9.377, 24.002], [0.361, 8.229, 24.425], [0.362, 10.672, 24.376], [2.968, 0.746, 18.444], [2.111, 4.968, 20.445], [2.099, 6.065, 18.734], [3.81, 1.284, 20.743], [7.41, 6.463, 20.777], [0.363, 9.418, 20.46], [7.155, 9.211, 20.147], [0.36, 5.422, 24.374], [2.112, 4.127, 24.0], [7.564, 7.541, 18.933], [5.667, 6.677, 18.879], [0.642, 4.336, 17.052], [7.361, 10.67, 24.376], [5.616, 1.34, 18.844], [9.148, 6.254, 18.878], [9.113, 5.381, 22.416], [3.787, 6.475, 20.717], [2.112, 10.63, 22.419], [5.612, 5.381, 22.417], [5.612, 2.656, 22.613], [7.429, 1.226, 20.702], [5.612, 4.128, 24.0], [7.36, 6.792, 22.9], [0.248, 1.373, 20.719], [0.458, 1.34, 18.216], [0.336, 3.979, 20.808], [2.112, 2.656, 22.611], [4.887, 9.272, 18.103], [3.861, 2.98, 24.426], [3.861, 1.541, 22.902], [5.636, 5.171, 20.28], [7.362, 8.229, 24.427], [2.11, 5.381, 22.417], [2.111, 9.377, 24.001], [8.549, 0.844, 18.284], [3.358, 2.549, 13.292], [0.36, 6.791, 22.899], [5.612, 9.378, 24.002], [0.36, 1.541, 22.9], [2.11, 7.908, 22.609], [3.861, 10.671, 24.377], [3.275, 4.089, 17.261], [3.921, 3.973, 20.512], [2.247, 10.259, 20.249], [0.453, 6.515, 20.762], [7.36, 1.542, 22.902], [3.86, 6.792, 22.899], [5.559, 10.456, 20.303], [6.685, 7.156, 15.806], [9.086, 6.206, 13.097], [10.495, 9.767, 12.575], [2.625, 7.585, 15.499], [1.342, 0.787, 14.228], [7.726, 7.544, 16.922], [5.932, 3.47, 12.452], [3.836, 10.332, 17.177], [7.29, 4.074, 12.778], [2.13, 8.738, 18.87], [3.514, 7.094, 16.918], [10.129, 10.074, 16.34], [0.465, 7.349, 17.062], [7.331, 3.175, 16.925], [5.617, 1.427, 15.175], [9.184, 8.808, 18.799], [6.704, 4.042, 15.598], [4.487, 6.543, 13.169], [0.922, 8.512, 14.688], [9.312, 3.317, 19.026], [0.194, 9.979, 14.262], [2.872, 9.435, 16.164], [6.254, 5.647, 15.841], [1.96, 3.191, 19.254], [8.803, 9.395, 14.445], [2.058, 5.217, 17.004], [3.627, 7.549, 14.226], [5.595, 3.841, 18.706], [0.344, 2.578, 19.458], [7.739, 3.945, 14.311], [1.964, 5.942, 15.376], [4.202, 5.108, 13.54], [0.261, 3.262, 15.886]]}, "run_times": ["melt and quench of 2 cells with the learned potential PET-MAD, 64 runs (177 atoms): 2,160 to 5,797 s each on 4 vCPUs (AMD EPYC, Intel Xeon).", "r²SCAN relaxation, 128 runs (177 atoms): 133 to 955 s each on 16 vCPUs (AMD EPYC, Intel Xeon).", "HSE06 single point, 4 runs (177 atoms): 702 to 1,275 s each on 16 vCPUs (AMD EPYC, Intel Xeon)."]}